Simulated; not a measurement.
{"series": "Ions by the loss of Cl from SnCl4L (L neutral), in the gas", "what_changes": "the ligand L", "about": "These values are gathered from the members' own records, and the series may have further members that aren't given here. A pair of members is compared in the methods that have both. The methods disagree on it if two put it in opposite orders, each by more than any stated margin, and it's otherwise too close to tell if one is within that margin. Signs are counted likewise. A percentage is null where the mean size is within the margin. Agreement between methods doesn't show that they're right.", "quantities": [{"quantity": "the threshold at 0 K of dissociative attachment, with the electron on what is lost, in eV", "methods_and_checks": ["A threshold is the least energy that an electron has to bring for the parts at rest, with no barrier or resonance calculated, and a negative one means that the step gives out energy. Single points in PySCF, in a triple-zeta basis with diffuse functions (quadruple zeta for CCSD(T)), on ωB97X-D3(BJ) structures, with a shared spin–orbit shift and, unless the value is vertical, zero-point energy. A member may never have been made. Each ion has the lowest form that any start reached. Other isomers weren't searched for, and may lie lower. Thresholds of attachment aren't checked against measurements."], "members": [{"member": "e⁻ + SnCl4(PH3) → SnCl3(PH3) + Cl⁻ (L = PH3, phosphine)", "ωB97M-V": -0.11, "PBE0-D3(BJ)": -0.16, "r²SCAN-D4": -0.21, "B2GP-PLYP-D3(BJ)": -0.12, "CCSD(T)": -0.03}, {"member": "e⁻ + SnCl4(PMe3) → SnCl3(PMe3) + Cl⁻ (L = PMe3, trimethylphosphine)", "ωB97M-V": -0.2, "PBE0-D3(BJ)": -0.23, "r²SCAN-D4": -0.26, "B2GP-PLYP-D3(BJ)": -0.19}, {"member": "e⁻ + SnCl4(NH3) → SnCl3(NH3) + Cl⁻ (L = NH3, ammine)", "ωB97M-V": -0.17, "PBE0-D3(BJ)": -0.2, "r²SCAN-D4": -0.25, "B2GP-PLYP-D3(BJ)": -0.16, "CCSD(T)": -0.08}, {"member": "e⁻ + SnCl4(NHMe2) → SnCl3(NHMe2) + Cl⁻ (L = NHMe2, dimethylamine)", "ωB97M-V": -0.2, "PBE0-D3(BJ)": -0.23, "r²SCAN-D4": -0.28, "B2GP-PLYP-D3(BJ)": -0.2}, {"member": "e⁻ + SnCl4(NMe3) → SnCl3(NMe3) + Cl⁻ (L = NMe3, trimethylamine)", "ωB97M-V": -0.22, "PBE0-D3(BJ)": -0.26, "r²SCAN-D4": -0.31, "B2GP-PLYP-D3(BJ)": -0.23}, {"member": "e⁻ + SnCl4(py) → SnCl3(py) + Cl⁻ (L = py, pyridine)", "ωB97M-V": -0.19, "PBE0-D3(BJ)": -0.23, "r²SCAN-D4": -0.28, "B2GP-PLYP-D3(BJ)": -0.2}, {"member": "e⁻ + SnCl4(NCMe) → SnCl3(NCMe) + Cl⁻ (L = NCMe, acetonitrile)", "ωB97M-V": -0.12, "PBE0-D3(BJ)": -0.15, "r²SCAN-D4": -0.2, "B2GP-PLYP-D3(BJ)": -0.1}, {"member": "e⁻ + SnCl4(OH2) → SnCl3(OH2) + Cl⁻ (L = OH2, aqua)", "ωB97M-V": -0.11, "PBE0-D3(BJ)": -0.15, "r²SCAN-D4": -0.19, "B2GP-PLYP-D3(BJ)": -0.11, "CCSD(T)": -0.02}, {"member": "e⁻ + SnCl4(OMe2) → SnCl3(OMe2) + Cl⁻ (L = OMe2, dimethyl ether)", "ωB97M-V": -0.11, "PBE0-D3(BJ)": -0.16, "r²SCAN-D4": -0.21, "B2GP-PLYP-D3(BJ)": -0.11}, {"member": "e⁻ + SnCl4(thf) → SnCl3(thf) + Cl⁻ (L = thf, tetrahydrofuran)", "ωB97M-V": -0.11, "PBE0-D3(BJ)": -0.15, "r²SCAN-D4": -0.21, "B2GP-PLYP-D3(BJ)": -0.12}, {"member": "e⁻ + SnCl4(SMe2) → SnCl3(SMe2) + Cl⁻ (L = SMe2, dimethyl sulfide)", "ωB97M-V": -0.16, "PBE0-D3(BJ)": -0.2, "r²SCAN-D4": -0.25, "B2GP-PLYP-D3(BJ)": -0.17}], "agreement": {"all methods": {"on_each_member's_sign": {"agree": 9, "disagree": 0, "too_close_to_tell": 2}, "on_each_pair's_order": {"agree": 18, "disagree": 0, "too_close_to_tell": 37}}, "PBE0-D3(BJ) against ωB97M-V": {"on_each_member's_sign": {"agree": 11, "disagree": 0}, "on_each_pair's_order": {"agree": 21, "disagree": 0, "too_close_to_tell": 34}, "mean_difference": -0.0382, "mean_absolute_difference_as_percent_of_the_mean_size": 24.7, "mean_absolute_difference_in_changes_between_members_as_percent_of_their_mean_size": 16.5}, "r²SCAN-D4 against ωB97M-V": {"on_each_member's_sign": {"agree": 11, "disagree": 0}, "on_each_pair's_order": {"agree": 19, "disagree": 0, "too_close_to_tell": 36}, "mean_difference": -0.0864, "mean_absolute_difference_as_percent_of_the_mean_size": 55.9, "mean_absolute_difference_in_changes_between_members_as_percent_of_their_mean_size": 26.6}, "B2GP-PLYP-D3(BJ) against ωB97M-V": {"on_each_member's_sign": {"agree": 11, "disagree": 0}, "on_each_pair's_order": {"agree": 21, "disagree": 0, "too_close_to_tell": 34}, "mean_difference": -0.000909, "mean_absolute_difference_as_percent_of_the_mean_size": 5.3, "mean_absolute_difference_in_changes_between_members_as_percent_of_their_mean_size": 23.0}, "CCSD(T) against ωB97M-V": {"on_each_member's_sign": {"agree": 1, "disagree": 0, "too_close_to_tell": 2}, "on_each_pair's_order": {"agree": 1, "disagree": 0, "too_close_to_tell": 2}, "mean_difference": 0.0867, "mean_absolute_difference_as_percent_of_the_mean_size": 66.7, "mean_absolute_difference_in_changes_between_members_as_percent_of_their_mean_size": null}}}, {"quantity": "the threshold at 0 K of dissociative ionisation, in eV", "methods_and_checks": ["A threshold is the least energy that an electron has to bring for the parts at rest, with no barrier or resonance calculated, and a negative one means that the step gives out energy. Single points in PySCF, in a triple-zeta basis with diffuse functions (quadruple zeta for CCSD(T)), on ωB97X-D3(BJ) structures, with a shared spin–orbit shift and, unless the value is vertical, zero-point energy. A member may never have been made. Each ion has the lowest form that any start reached. Other isomers weren't searched for, and may lie lower. The check that follows covers only the members that are marked as within it. On 16 measured thresholds of dissociative ionisation (of halomethanes, three hydrides and three carbonyls), ωB97M-V is off by a mean of 0.25 eV (2.1%), which passes the limit of 3% that was set beforehand, as do its trends."], "members": [{"member": "e⁻ + SnCl4(PH3) → SnCl3(PH3)⁺ + Cl + 2 e⁻ (L = PH3, phosphine)", "ωB97M-V": 10.41, "PBE0-D3(BJ)": 10.34, "r²SCAN-D4": 10.42, "B2GP-PLYP-D3(BJ)": 10.3, "CCSD(T)": 10.36}, {"member": "e⁻ + SnCl4(PMe3) → SnCl3(PMe3)⁺ (as loosely held pieces) + Cl + 2 e⁻ (L = PMe3, trimethylphosphine)", "note": "SnCl3(PMe3)⁺ has 1 stretched or broken Sn–Cl bond (4.71 Å), 1 stretched or broken Sn–P bond (5.39 Å) and 1 new Cl–P contact at a bonding distance (1.97 Å). Without the long bonds, its pieces are SnCl2 (Hirshfeld charge +0.10) and C3H9ClP (Hirshfeld charge +0.90). So this value isn't comparable with an intact ion's.", "ωB97M-V": 9.37, "PBE0-D3(BJ)": 9.39, "r²SCAN-D4": 9.48, "B2GP-PLYP-D3(BJ)": 9.34}, {"member": "e⁻ + SnCl4(NH3) → SnCl3(NH3)⁺ + Cl + 2 e⁻ (L = NH3, ammine)", "ωB97M-V": 10.42, "PBE0-D3(BJ)": 10.37, "r²SCAN-D4": 10.47, "B2GP-PLYP-D3(BJ)": 10.36, "CCSD(T)": 10.39}, {"member": "e⁻ + SnCl4(NHMe2) → SnCl3(NHMe2)⁺ + Cl + 2 e⁻ (L = NHMe2, dimethylamine)", "ωB97M-V": 10.07, "PBE0-D3(BJ)": 10.02, "r²SCAN-D4": 10.12, "B2GP-PLYP-D3(BJ)": 9.99}, {"member": "e⁻ + SnCl4(NMe3) → SnCl3(NMe3)⁺ + Cl + 2 e⁻ (L = NMe3, trimethylamine)", "ωB97M-V": 9.87, "PBE0-D3(BJ)": 9.83, "r²SCAN-D4": 9.92, "B2GP-PLYP-D3(BJ)": 9.78}, {"member": "e⁻ + SnCl4(py) → SnCl3(py)⁺ + Cl + 2 e⁻ (L = py, pyridine)", "ωB97M-V": 9.78, "PBE0-D3(BJ)": 9.73, "r²SCAN-D4": 9.83, "B2GP-PLYP-D3(BJ)": 9.71}, {"member": "e⁻ + SnCl4(NCMe) → SnCl3(NCMe)⁺ + Cl + 2 e⁻ (L = NCMe, acetonitrile)", "ωB97M-V": 10.16, "PBE0-D3(BJ)": 10.09, "r²SCAN-D4": 10.15, "B2GP-PLYP-D3(BJ)": 10.1}, {"member": "e⁻ + SnCl4(OH2) → SnCl3(OH2)⁺ + Cl + 2 e⁻ (L = OH2, aqua)", "ωB97M-V": 10.82, "PBE0-D3(BJ)": 10.79, "r²SCAN-D4": 10.86, "B2GP-PLYP-D3(BJ)": 10.77, "CCSD(T)": 10.8}, {"member": "e⁻ + SnCl4(OMe2) → SnCl3(OMe2)⁺ + Cl + 2 e⁻ (L = OMe2, dimethyl ether)", "ωB97M-V": 10.38, "PBE0-D3(BJ)": 10.35, "r²SCAN-D4": 10.42, "B2GP-PLYP-D3(BJ)": 10.29}, {"member": "e⁻ + SnCl4(thf) → SnCl3(thf)⁺ + Cl + 2 e⁻ (L = thf, tetrahydrofuran)", "ωB97M-V": 10.2, "PBE0-D3(BJ)": 10.14, "r²SCAN-D4": 10.21, "B2GP-PLYP-D3(BJ)": 10.1}, {"member": "e⁻ + SnCl4(SMe2) → SnCl3(SMe2)⁺ + Cl + 2 e⁻ (L = SMe2, dimethyl sulfide)", "ωB97M-V": 10.12, "PBE0-D3(BJ)": 10.05, "r²SCAN-D4": 10.13, "B2GP-PLYP-D3(BJ)": 10.04}], "agreement": {"all methods": {"on_each_member's_sign": {"agree": 11, "disagree": 0}, "on_each_pair's_order": {"agree": 48, "disagree": 0, "too_close_to_tell": 7}}, "PBE0-D3(BJ) against ωB97M-V": {"on_each_member's_sign": {"agree": 11, "disagree": 0}, "on_each_pair's_order": {"agree": 49, "disagree": 0, "too_close_to_tell": 6}, "mean_difference": -0.0455, "mean_absolute_difference_as_percent_of_the_mean_size": 0.5, "mean_absolute_difference_in_changes_between_members_as_percent_of_their_mean_size": 6.3}, "r²SCAN-D4 against ωB97M-V": {"on_each_member's_sign": {"agree": 11, "disagree": 0}, "on_each_pair's_order": {"agree": 48, "disagree": 0, "too_close_to_tell": 7}, "mean_difference": 0.0373, "mean_absolute_difference_as_percent_of_the_mean_size": 0.4, "mean_absolute_difference_in_changes_between_members_as_percent_of_their_mean_size": 8.0}, "B2GP-PLYP-D3(BJ) against ωB97M-V": {"on_each_member's_sign": {"agree": 11, "disagree": 0}, "on_each_pair's_order": {"agree": 49, "disagree": 0, "too_close_to_tell": 6}, "mean_difference": -0.0745, "mean_absolute_difference_as_percent_of_the_mean_size": 0.7, "mean_absolute_difference_in_changes_between_members_as_percent_of_their_mean_size": 6.3}, "CCSD(T) against ωB97M-V": {"on_each_member's_sign": {"agree": 3, "disagree": 0}, "on_each_pair's_order": {"agree": 2, "disagree": 0, "too_close_to_tell": 1}, "mean_difference": -0.0333, "mean_absolute_difference_as_percent_of_the_mean_size": 0.3, "mean_absolute_difference_in_changes_between_members_as_percent_of_their_mean_size": 7.3}}}, {"quantity": "the threshold at 0 K of dissociative attachment, with the electron on what remains, in eV", "methods_and_checks": ["A threshold is the least energy that an electron has to bring for the parts at rest, with no barrier or resonance calculated, and a negative one means that the step gives out energy. Single points in PySCF, in a triple-zeta basis with diffuse functions (quadruple zeta for CCSD(T)), on ωB97X-D3(BJ) structures, with a shared spin–orbit shift and, unless the value is vertical, zero-point energy. A member may never have been made. Each ion has the lowest form that any start reached. Other isomers weren't searched for, and may lie lower. Thresholds of attachment aren't checked against measurements."], "members": [{"member": "e⁻ + SnCl4(PH3) → SnCl3(PH3)⁻ (as loosely held pieces) + Cl (L = PH3, phosphine)", "note": "SnCl3(PH3)⁻ has 1 stretched or broken Sn–P bond (4.68 Å). Without the long bond, its pieces are SnCl3 (Hirshfeld charge -0.91) and PH3 (Hirshfeld charge -0.10). So this value isn't comparable with an intact ion's.", "ωB97M-V": -0.65, "PBE0-D3(BJ)": -0.54, "r²SCAN-D4": -0.55, "B2GP-PLYP-D3(BJ)": -0.66, "CCSD(T)": -0.68}, {"member": "e⁻ + SnCl4(PMe3) → SnCl3(PMe3)⁻ (as loosely held pieces) + Cl (L = PMe3, trimethylphosphine)", "note": "SnCl3(PMe3)⁻ has 1 stretched or broken Sn–P bond (5.68 Å). Without the long bond, its pieces are SnCl3 (Hirshfeld charge -0.85) and C3H9P (Hirshfeld charge -0.15). So this value isn't comparable with an intact ion's.", "ωB97M-V": 0.0, "PBE0-D3(BJ)": 0.17, "r²SCAN-D4": 0.15}, {"member": "e⁻ + SnCl4(NH3) → SnCl3(NH3)⁻ (as loosely held pieces) + Cl (L = NH3, ammine)", "note": "SnCl3(NH3)⁻ has 1 stretched or broken Sn–N bond (4.25 Å). Without the long bond, its pieces are SnCl3 (Hirshfeld charge -0.90) and NH3 (Hirshfeld charge -0.10). So this value isn't comparable with an intact ion's.", "ωB97M-V": -0.19, "PBE0-D3(BJ)": -0.17, "r²SCAN-D4": -0.13, "B2GP-PLYP-D3(BJ)": -0.29, "CCSD(T)": -0.22}, {"member": "e⁻ + SnCl4(NHMe2) → SnCl3(NHMe2)⁻ + Cl (L = NHMe2, dimethylamine)", "ωB97M-V": -0.01, "PBE0-D3(BJ)": 0.01, "r²SCAN-D4": 0.04, "B2GP-PLYP-D3(BJ)": -0.11}, {"member": "e⁻ + SnCl4(NMe3) → SnCl3(NMe3)⁻ (as loosely held pieces) + Cl (L = NMe3, trimethylamine)", "note": "SnCl3(NMe3)⁻ has 1 stretched or broken Sn–N bond (5.48 Å). Without the long bond, its pieces are SnCl3 (Hirshfeld charge -0.88) and C3H9N (Hirshfeld charge -0.12). So this value isn't comparable with an intact ion's.", "ωB97M-V": 0.04, "PBE0-D3(BJ)": 0.04, "r²SCAN-D4": 0.07, "B2GP-PLYP-D3(BJ)": 0.02}, {"member": "e⁻ + SnCl4(py) → SnCl3(py)⁻ (as loosely held pieces) + Cl (L = py, pyridine)", "note": "SnCl3(py)⁻ has 1 stretched or broken Sn–N bond (7.07 Å). Without the long bond, its pieces are SnCl3 (Hirshfeld charge -0.86) and C5H5N (Hirshfeld charge -0.14). So this value isn't comparable with an intact ion's.", "ωB97M-V": -0.26, "PBE0-D3(BJ)": -0.23, "r²SCAN-D4": -0.19, "B2GP-PLYP-D3(BJ)": -0.3}, {"member": "e⁻ + SnCl4(NCMe) → SnCl3(NCMe)⁻ (as loosely held pieces) + Cl (L = NCMe, acetonitrile)", "note": "SnCl3(NCMe)⁻ has 1 stretched or broken Sn–N bond (6.88 Å). Without the long bond, its pieces are SnCl3 (Hirshfeld charge -0.86) and C2H3N (Hirshfeld charge -0.13). So this value isn't comparable with an intact ion's.", "ωB97M-V": -0.78, "PBE0-D3(BJ)": -0.79, "r²SCAN-D4": -0.74, "B2GP-PLYP-D3(BJ)": -0.87}, {"member": "e⁻ + SnCl4(OH2) → SnCl3(OH2)⁻ (as loosely held pieces) + Cl (L = OH2, aqua)", "note": "SnCl3(OH2)⁻ has 1 stretched or broken Sn–O bond (3.91 Å). Without the long bond, its pieces are SnCl3 (Hirshfeld charge -0.88) and OH2 (Hirshfeld charge -0.12). So this value isn't comparable with an intact ion's.", "ωB97M-V": -0.64, "PBE0-D3(BJ)": -0.67, "r²SCAN-D4": -0.62, "B2GP-PLYP-D3(BJ)": -0.78, "CCSD(T)": -0.69}, {"member": "e⁻ + SnCl4(OMe2) → SnCl3(OMe2)⁻ (as loosely held pieces) + Cl (L = OMe2, dimethyl ether)", "note": "SnCl3(OMe2)⁻ has 1 stretched or broken Sn–O bond (5.43 Å). Without the long bond, its pieces are SnCl3 (Hirshfeld charge -0.88) and C2H6O (Hirshfeld charge -0.12). So this value isn't comparable with an intact ion's.", "ωB97M-V": -0.41, "PBE0-D3(BJ)": -0.45, "r²SCAN-D4": -0.39, "B2GP-PLYP-D3(BJ)": -0.49}, {"member": "e⁻ + SnCl4(thf) → SnCl3(thf)⁻ (as loosely held pieces) + Cl (L = thf, tetrahydrofuran)", "note": "SnCl3(thf)⁻ has 1 stretched or broken Sn–O bond (5.92 Å). Without the long bond, its pieces are SnCl3 (Hirshfeld charge -0.84) and C4H8O (Hirshfeld charge -0.17). So this value isn't comparable with an intact ion's.", "ωB97M-V": -0.31, "PBE0-D3(BJ)": -0.36, "r²SCAN-D4": -0.29, "B2GP-PLYP-D3(BJ)": -0.38}, {"member": "e⁻ + SnCl4(SMe2) → SnCl3(SMe2)⁻ (as loosely held pieces) + Cl (L = SMe2, dimethyl sulfide)", "note": "SnCl3(SMe2)⁻ has 1 stretched or broken Sn–S bond (5.68 Å). Without the long bond, its pieces are SnCl3 (Hirshfeld charge -0.86) and C2H6S (Hirshfeld charge -0.14). So this value isn't comparable with an intact ion's.", "ωB97M-V": -0.39, "PBE0-D3(BJ)": -0.31, "r²SCAN-D4": -0.29, "B2GP-PLYP-D3(BJ)": -0.42}]}]}